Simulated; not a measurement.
{"formula": "Ag2CrTi2S6", "space_group": "C2/m", "property": "orbital make-up of the electronic states", "method": {"name": "r²SCAN, with Löwdin's projections of the states", "program": "our DFT code", "known_error": "In our tests on 61 crystals, our DFT code and VASP agreed within 0.05 eV on a centre and 1 point on a share nine times in ten, but another choice of orbitals often changes a share by 10 to 60% of itself, and typically moves a centre by 0.1 eV, or by 0.3 for an early metal's d and 0.7 for a metal's p."}, "notes": ["Our DFT code projects the states on free atoms' orbitals, made orthogonal by Löwdin's method, and our own script averages over energy, so counts and shares are approximate.", "A shell's centre is the mean energy of the middle 80% of its filled states, over all its element's atoms, and its marks are the means around their 10% and 90% points. Its count includes its share of the bonds, so a formally empty shell has one too.", "The shares of the highest filled and the lowest empty state are means over any states that are degenerate with them. Those within 0.3 eV can differ, since a flatter band nearby can outweigh that state.", "The rest of the states lies in shells that aren't named, such as most elements' outer s, or in no orbital, as between the atoms. Most metals' empty p shells aren't projected on, so their neighbours' counts and shares take in part of that weight.", "The remaining notes are on the crystal's structure and ground state.", "r²SCAN can choose the wrong magnetic order, or give one to a crystal that really has none."], "caution": "The crystal's structure or ground state is in some doubt; see the notes after the results.", "structure": {"cell": {"a": 5.996, "b": 10.659, "c": 8.139, "beta": 125.48}, "sites": [["Ag", "4g", 0, 0.1456, 0], ["Cr", "2c", 0, 0, 0.5], ["Ti", "4h", 0, 0.3506, 0.5], ["S", "4i", 0.498, 0, 0.72], ["S", "8j", 0.0005, 0.1652, 0.3007]], "relaxed_in": "r²SCAN", "starting_structure": "a calculated one from the Alexandria database"}, "values": {"filled_shells": {"Ag 4d": {"electrons_per_atom": 9.8, "centre_eV": -3.98, "lower_mark_eV": -5.3, "upper_mark_eV": -2.4}, "Cr 3d": {"electrons_per_atom": 4.7, "centre_eV": -2.78, "lower_mark_eV": -6.0, "upper_mark_eV": -1.2}, "Ti 3d": {"electrons_per_atom": 2.6, "centre_eV": -3.13, "lower_mark_eV": null, "upper_mark_eV": -0.3}, "S 3p": {"electrons_per_atom": 4.7, "centre_eV": -3.57, "lower_mark_eV": -5.6, "upper_mark_eV": -1.5}}, "shares_within_0.3_eV_of_the_valence_band_top_percent": {"Ti 3d": 77, "S 3p": 15, "Cr 3d": 3, "Ag 4d": 1, "the rest": 4}, "shares_within_0.3_eV_of_the_conduction_band_bottom_percent": {"Ti 3d": 67, "S 3p": 13, "Cr 3d": 12, "Ag 4d": 1, "the rest": 7}, "shares_of_the_highest_filled_state_percent": {"Ti 3d": 77, "S 3p": 17, "Ag 4d": 1, "the rest": 4}, "shares_of_the_lowest_empty_state_percent": {"Ti 3d": 65, "Cr 3d": 15, "S 3p": 11, "the rest": 8}}, "ground_state": {"method": "r²SCAN", "program": "our DFT code", "energy_above_hull_meV_per_atom": 39, "magnetic_order": "antiferromagnetic"}, "notes_on_the_results": {"notes": ["Part of Ti 3d lies far down, among the s bands, which pull its lower mark down to −8.0 eV, so that isn't given as a value.", "Energies are from the valence-band top, and states are counted down to −12 eV, or −17 for Cr 3d, Ti 3d and S 3p. A shell may have gaps between its marks, so its centre is a mean and needn't be a level. Weight in a distant band can pull a mark far out, and the centre too.", "The remaining notes are on the crystal's structure and ground state.", "The crystal's relaxation moved far from the starting structure.", "Calculated moments can open a gap as narrow as this crystal's in one that is really a metal, as r²SCAN's do in TaSe₂, though a real gap may also be wider."]}, "run_times": {"this_property": ["Our DFT code, r²SCAN single point with density of states (22 atoms, 80 k-points, 490-point k-mesh for the density of states, spin-polarised): 2.1 min on 16 vCPUs (AMD EPYC)."]}}